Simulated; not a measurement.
{"molecule": "ScOCl", "what": "How chlorooxoscandium ionises, takes up an electron and breaks into ions, in the gas", "formula": "ClOSc", "about": "Each species is calculated as one molecule in vacuum, in its lowest form found. Molecules are chosen to fill series, and some have never been made.", "series": ["The ions of MOCl, in the gas", "The ions of Sc(O)X, in the gas", "Ions by the loss of O from MOCl, in the gas", "Ions by the loss of O from Sc(O)X, in the gas", "Ions by the loss of Cl from MOCl, in the gas", "Ions by the loss of X from Sc(O)X, in the gas"], "method": {"program": "PySCF 2.15.1, with density fitting. Our own code converges most of its orbitals, by direct minimisation, moves the atoms, and does some of its sums in a faster order.", "structures": "Relaxed in ωB97X-D3(BJ) and def2-TZVP (def2-SVP on C and H past 12 atoms), with core potentials beyond Kr, and with diffuse s and p functions for an anion. Differences of its forces gave the harmonic vibrations. Hirshfeld's charges and spins rest on spherical, spin-restricted Hartree–Fock atoms in their ground configurations, with fractional fillings.", "search": "A neutral's shapes, conformers and spins were searched with the learned potential OrbMol-v2, and then with DFT. Each ion was relaxed in its likely spins, first in def2-SVP, from the neutral's structure, from forms that the potential proposed and, with up to 8 atoms, from stretched and bent ones. It's the lowest form that any start reached, even if its bonds changed. Other isomers weren't searched for, and may lie lower.", "energies": "Differences of single points on those structures, with all electrons and scalar relativity (X2C), in x2c-TZVPPall with diffuse s, p and d functions (on H, x2c-TZVPall with a diffuse s). Each electronic state is the lowest found in ωB97X-D3(BJ), and the other methods start from it. Open shells are unrestricted, and so is a singlet where that was found to lower it. The main method is ωB97M-V, whose VV10 term is added after convergence, and B2GP-PLYP is a double hybrid. Each species has the spin that is lowest in ωB97M-V, unless all three other functionals put another lower. PBE0, and r²SCAN more so, tend to spread a hole or an extra electron too widely, which makes such ions too stable. An anion counts only if it holds its electron, in ωB97M-V and at its own structure, since the energy of one that doesn't depends on the basis.", "CCSD(T)": "On BHandHLYP's determinant of the same state, in x2c-QZVPPall with diffuse s to f functions (on H, x2c-TZVPPall with diffuse s and p). The empty orbitals are cut to the natural ones with fillings over about 10⁻⁴, and MP2 adds the rest. The valence is correlated, with the outer core of groups 1 to 12 and the filled d shell of groups 13 and 14. It isn't extrapolated to a complete basis.", "shared_terms": "Every method's value includes the same spin–orbit shift, from two-component X2C with Boettger's screening, in a split-valence basis, with 30% exact and 70% non-collinear Slater exchange, whose spin part is scaled where a transition metal's spin would otherwise change. In tests that scaling itself lowered a state by up to 0.14 eV (2% of an ionisation energy), and which states had it isn't recorded. The shift can also miss much of a degenerate level's lowering, which matters most in small radicals of heavy metals. Adiabatic values and thresholds are for 0 K, with the same unscaled zero-point energies. Vertical ones have none. An affinity is positive where the anion lies below the neutral.", "neutrals_whose_search_was_refined_in_PBE0-D3(BJ)_in_dft": ["ScCl"]}, "checks_against_measurements": ["On 24 measured vertical ionisation energies of transition metals' compounds (d⁰ and d¹⁰ halides and oxides, metallocenes and two carbonyls), ωB97M-V is off by a mean of 0.22 eV (2.3%), which passes the limit of 5% that was set beforehand, as do its trends. It had no case like this one, so this counts as unchecked.", "On 23 measured adiabatic ionisation energies of transition metals' compounds (small oxides, carbonyls, Cp compounds and three monofluorides), ωB97M-V is off by a mean of 0.22 eV (2.9%), which passes the limit of 5% that was set beforehand, as do its trends. It had no case like this one, so this counts as unchecked.", "On 36 measured adiabatic electron affinities of transition metals' compounds (mostly oxides and carbonyls, with only two halides), ωB97M-V is off by a mean of 0.20 eV (9.8%), which passes the limit of 12% that was set beforehand, as do its trends. It had no case like this one, so this counts as unchecked.", "On 14 measured vertical detachment energies (two thirds of them of metal halides' closed-shell anions), ωB97M-V is off by a mean of 0.13 eV (2.7%), but that is too few to judge. It gave no value for 1 more. Its mean signed error is -2.0%, and its largest is 0.22 eV. Its differences between related molecules are 17% off, and 5 of the 5 that are clearly not zero have the right sign. The other methods' mean errors are PBE0-D3(BJ) 11.1% on 14, r²SCAN-D4 15.0% on 14, B2GP-PLYP-D3(BJ) 5.4% on 14, CCSD(T) 1.2% on 14.", "On 16 measured thresholds of dissociative ionisation (of halomethanes, three hydrides and three carbonyls), ωB97M-V is off by a mean of 0.25 eV (2.1%), which passes the limit of 3% that was set beforehand, as do its trends. It had no case like this one, so this counts as unchecked.", "Vertical affinities and the other thresholds have no check of their own."], "check_of_the_search": "120 of these molecules, of up to 25 atoms, were drawn at random and calculated again from other starts, with twice the search. Of 63 main-group ones, 59 kept their ionisation energies and adiabatic affinity within 0.05 eV (about 0.5% of an ionisation energy), and in 1 a value changed by over 0.2 eV or only one search found the ion. Of 57 with a transition metal, 54 kept their ionisation energies and adiabatic affinity within 0.05 eV (about 0.5% of an ionisation energy), and in none a value changed by over 0.2 eV or only one search found the ion.", "check_in_a_second_code": "Psi4 1.11 repeated ωB97M-V's single points for 56 small molecules drawn at random, from its own first guess and with no search for the electronic state. Of 99 adiabatic ionisation energies and affinities, 88 agree within 0.02 eV (about 0.2% of an ionisation energy, or 1% of an affinity), and 9 differ by over 0.1 eV. In 8 of those Psi4's total energies are the higher, as they would be if it stopped in a higher state. The median difference is 0.3 meV. ", "doubts": ["Some of these results are doubtful; see the notes after them."], "ionisation": {"vertical_ionisation_energy": {"eV": {"ωB97M-V": 10.25, "PBE0-D3(BJ)": 9.99, "r²SCAN-D4": 9.83, "B2GP-PLYP-D3(BJ)": 10.51, "CCSD(T)": 10.4}, "agreement": "They agree on its sign, and span 0.68 eV (7% of ωB97M-V's).", "of_which_eV": {"spin–orbit": 0.0}}, "adiabatic_ionisation_energy": {"eV": {"ωB97M-V": 9.61, "PBE0-D3(BJ)": 9.5, "r²SCAN-D4": 9.46, "B2GP-PLYP-D3(BJ)": 9.82, "CCSD(T)": 9.78}, "agreement": "They agree on its sign, and span 0.36 eV (4% of ωB97M-V's).", "of_which_eV": {"zero-point": -0.01, "spin–orbit": 0.0}}, "the_ion's_relaxation_from_the_neutral's_structure_in_ωB97M-V_eV": -0.63, "the_orbital_that_is_emptied_in_ωB97M-V": {"percent_on": {"O 2p": 68, "Cl 3p": 19, "Sc 3d": 4, "beyond the free atoms' filled and partly filled shells": 5}, "rms_radius_Å": 1.7, "without_that_electron_it_is_a": "doublet"}}, "attachment": {"vertical_electron_affinity": {"eV": {"ωB97M-V": 1.14, "PBE0-D3(BJ)": 1.29, "r²SCAN-D4": 1.22, "B2GP-PLYP-D3(BJ)": 1.24, "CCSD(T)": 1.29}, "agreement": "They agree on its sign, and span 0.15 eV (13% of ωB97M-V's).", "of_which_eV": {"spin–orbit": 0.0}}, "adiabatic_electron_affinity": {"eV": {"ωB97M-V": 1.24, "PBE0-D3(BJ)": 1.38, "r²SCAN-D4": 1.34, "B2GP-PLYP-D3(BJ)": 1.37, "CCSD(T)": 1.41}, "agreement": "They agree on its sign, and span 0.17 eV (14% of ωB97M-V's).", "of_which_eV": {"zero-point": 0.01, "spin–orbit": 0.0}}, "anion's_vertical_detachment_energy": {"eV": {"ωB97M-V": 1.32, "PBE0-D3(BJ)": 1.46, "r²SCAN-D4": 1.38, "B2GP-PLYP-D3(BJ)": 1.4, "CCSD(T)": 1.45}, "agreement": "They agree on its sign, and span 0.14 eV (11% of ωB97M-V's).", "of_which_eV": {"spin–orbit": 0.0}}, "the_ion's_relaxation_from_the_neutral's_structure_in_ωB97M-V_eV": -0.1, "the_extra_electron's_orbital_in_the_relaxed_anion_in_ωB97M-V": {"percent_on": {"Sc 4s": 61, "Sc 3d": 10, "beyond the free atoms' filled and partly filled shells": 25}, "rms_radius_Å": 2.4, "without_that_electron_it_is_a": "singlet"}}, "breaking": {"a_threshold_is": "The least energy that an electron has to bring, for two parts at rest in their lowest forms. An ion can appear later than that, since no barrier or rate of breaking is calculated, and attachment happens only at the molecule's resonances, which aren't calculated either. A negative threshold means that the step gives out energy. To break a bond into neutrals or an ion pair, an electron usually has to excite the molecule first, which can take several eV more than the energy given. Only the breaks that are listed were calculated, and another, such as one within a ligand or the loss of H2 or HX, may need less.", "breaks": [{"parts": [{"species": "ScCl", "name": "scandium monochloride", "spins": {"ScCl": "singlet", "ScCl⁺": "doublet", "ScCl⁻": "doublet"}, "in_ωB97M-V_eV": {"adiabatic ionisation energy": 6.47, "adiabatic electron affinity": 1.1}}, {"species": "O", "name": "oxygen atom", "spins": {"O": "triplet", "O⁺": "quartet", "O⁻": "doublet"}, "in_ωB97M-V_eV": {"adiabatic ionisation energy": 13.79, "adiabatic electron affinity": 1.47}}], "thresholds": [{"bond dissociation energy at 0 K": "ScOCl → ScCl + O", "eV": {"ωB97M-V": 6.9, "PBE0-D3(BJ)": 6.95, "r²SCAN-D4": 7.24, "B2GP-PLYP-D3(BJ)": 7.17, "CCSD(T)": 7.11}, "agreement": "They agree on its sign, and span 0.34 eV (5% of ωB97M-V's).", "of_which_eV": {"zero-point": -0.07, "spin–orbit": 0.0}}, {"dissociative ionisation": "e⁻ + ScOCl → ScCl⁺ + O + 2 e⁻", "eV": {"ωB97M-V": 13.37, "PBE0-D3(BJ)": 13.37, "r²SCAN-D4": 13.74, "B2GP-PLYP-D3(BJ)": 13.68, "CCSD(T)": 13.78}, "agreement": "They agree on its sign, and span 0.41 eV (3% of ωB97M-V's).", "of_which_eV": {"zero-point": -0.07, "spin–orbit": 0.0}, "dissociation_energy_of_ScOCl⁺_into_these_in_ωB97M-V_eV": 3.77}, {"dissociative ionisation": "e⁻ + ScOCl → ScCl + O⁺ + 2 e⁻", "eV": {"ωB97M-V": 20.69, "PBE0-D3(BJ)": 20.78, "r²SCAN-D4": 20.93, "B2GP-PLYP-D3(BJ)": 20.81, "CCSD(T)": 20.61}, "agreement": "They agree on its sign, and span 0.32 eV (2% of ωB97M-V's).", "of_which_eV": {"zero-point": -0.07, "spin–orbit": 0.0}, "dissociation_energy_of_ScOCl⁺_into_these_in_ωB97M-V_eV": 11.09}, {"dissociative attachment": "e⁻ + ScOCl → ScCl⁻ + O", "eV": {"ωB97M-V": 5.8, "PBE0-D3(BJ)": 5.81, "r²SCAN-D4": 6.22, "B2GP-PLYP-D3(BJ)": 6.05, "CCSD(T)": 5.95}, "agreement": "They agree on its sign, and span 0.42 eV (7% of ωB97M-V's).", "of_which_eV": {"zero-point": -0.08, "spin–orbit": 0.0}, "dissociation_energy_of_ScOCl⁻_into_these_in_ωB97M-V_eV": 7.05}, {"dissociative attachment": "e⁻ + ScOCl → ScCl + O⁻", "eV": {"ωB97M-V": 5.43, "PBE0-D3(BJ)": 5.58, "r²SCAN-D4": 5.76, "B2GP-PLYP-D3(BJ)": 5.79, "CCSD(T)": 5.71}, "agreement": "They agree on its sign, and span 0.36 eV (7% of ωB97M-V's).", "of_which_eV": {"zero-point": -0.07, "spin–orbit": 0.0}, "dissociation_energy_of_ScOCl⁻_into_these_in_ωB97M-V_eV": 6.68}, {"ion pair": "e⁻ + ScOCl → ScCl⁺ + O⁻ + e⁻", "eV": {"ωB97M-V": 11.9, "PBE0-D3(BJ)": 12.01, "r²SCAN-D4": 12.25, "B2GP-PLYP-D3(BJ)": 12.3, "CCSD(T)": 12.39}, "agreement": "They agree on its sign, and span 0.49 eV (4% of ωB97M-V's).", "of_which_eV": {"zero-point": -0.07, "spin–orbit": 0.0}}]}, {"parts": [{"species": "ScO", "name": "scandium monoxide", "spins": {"ScO": "doublet"}, "notes": ["Its ions weren't calculated here."]}, {"species": "Cl", "name": "chlorine atom", "spins": {"Cl": "doublet", "Cl⁺": "triplet", "Cl⁻": "singlet"}, "in_ωB97M-V_eV": {"adiabatic ionisation energy": 12.99, "adiabatic electron affinity": 3.59}}], "thresholds": [{"bond dissociation energy at 0 K": "ScOCl → ScO + Cl", "eV": {"ωB97M-V": 4.84, "PBE0-D3(BJ)": 4.71, "r²SCAN-D4": 4.84, "B2GP-PLYP-D3(BJ)": 4.71, "CCSD(T)": 4.75}, "agreement": "They agree on its sign, and span 0.13 eV (3% of ωB97M-V's).", "of_which_eV": {"zero-point": -0.03, "spin–orbit": -0.04}}, {"dissociative ionisation": "e⁻ + ScOCl → ScO + Cl⁺ + 2 e⁻", "eV": {"ωB97M-V": 17.83, "PBE0-D3(BJ)": 17.68, "r²SCAN-D4": 17.87, "B2GP-PLYP-D3(BJ)": 17.6, "CCSD(T)": 17.65}, "agreement": "They agree on its sign, and span 0.27 eV (2% of ωB97M-V's).", "of_which_eV": {"zero-point": -0.03, "spin–orbit": -0.01}, "dissociation_energy_of_ScOCl⁺_into_these_in_ωB97M-V_eV": 8.22}, {"dissociative attachment": "e⁻ + ScOCl → ScO + Cl⁻", "eV": {"ωB97M-V": 1.26, "PBE0-D3(BJ)": 1.19, "r²SCAN-D4": 1.27, "B2GP-PLYP-D3(BJ)": 1.2, "CCSD(T)": 1.23}, "agreement": "They agree on its sign, and span 0.08 eV (6% of ωB97M-V's).", "of_which_eV": {"zero-point": -0.03, "spin–orbit": 0.0}, "dissociation_energy_of_ScOCl⁻_into_these_in_ωB97M-V_eV": 2.5}]}], "notes": ["Some or all of the channels that give an ion of ScO are missing here, and they may need much less than those given."]}, "structures": [{"species": "ScOCl", "spin": "singlet", "starts_relaxed": {"by the learned potential": 8, "by DFT": 5}, "in_ωB97X-D3(BJ)": {"parts": [{"part": "Sc", "count": 1, "Hirshfeld_charge_e": 0.89}, {"part": "O", "count": 1, "distances_Å": {"Sc–O": 1.658}, "Hirshfeld_charge_e": -0.55}, {"part": "Cl", "count": 1, "distances_Å": {"Sc–Cl": 2.366}, "Hirshfeld_charge_e": -0.34}], "angles_degrees": {"Cl–Sc–O": [129]}, "zero_point_energy_eV": 0.096, "harmonic_wavenumbers_cm⁻¹": "129 397 1020", "atoms_Å": "Sc 0.000 0.000 0.000; O -1.556 -0.278 0.503; Cl 1.373 -1.302 -1.420"}}, {"species": "ScOCl⁺", "spin": "doublet", "⟨S²⟩_in_ωB97M-V": 0.76, "starts_relaxed": {"by the learned potential": 20, "by DFT": 8}, "in_ωB97X-D3(BJ)": {"parts": [{"part": "Sc", "count": 1, "Hirshfeld_charge_e": 1.24, "Hirshfeld_spin": 0.02}, {"part": "O", "count": 1, "distances_Å": {"Sc–O": 1.842}, "Hirshfeld_charge_e": -0.17, "Hirshfeld_spin": 0.94}, {"part": "Cl", "count": 1, "distances_Å": {"Sc–Cl": 2.182}, "Hirshfeld_charge_e": -0.07, "Hirshfeld_spin": 0.04}], "angles_degrees": {"Cl–Sc–O": [109]}, "zero_point_energy_eV": 0.086, "harmonic_wavenumbers_cm⁻¹": "116 524 743", "atoms_Å": "Sc 0.000 0.000 0.000; O -1.629 -0.792 0.331; Cl 1.178 -1.315 -1.283"}}, {"species": "ScOCl⁻", "spin": "doublet", "⟨S²⟩_in_ωB97M-V": 0.75, "starts_relaxed": {"by the learned potential": 20, "by DFT": 8}, "in_ωB97X-D3(BJ)": {"parts": [{"part": "Sc", "count": 1, "Hirshfeld_charge_e": 0.07, "Hirshfeld_spin": 0.98}, {"part": "O", "count": 1, "distances_Å": {"Sc–O": 1.695}, "Hirshfeld_charge_e": -0.63, "Hirshfeld_spin": 0.0}, {"part": "Cl", "count": 1, "distances_Å": {"Sc–Cl": 2.444}, "Hirshfeld_charge_e": -0.43, "Hirshfeld_spin": 0.02}], "angles_degrees": {"Cl–Sc–O": [121]}, "zero_point_energy_eV": 0.089, "harmonic_wavenumbers_cm⁻¹": "159 331 941", "atoms_Å": "Sc 0.000 0.000 0.000; O -1.556 -0.502 0.447; Cl 1.378 -1.386 -1.467"}}], "notes_on_the_results": {"doubts": ["ωB97M-V is 0.48 eV from CCSD(T) for e⁻ + ScOCl → ScCl⁺ + O⁻ + e⁻ (and over 0.35 eV for 1 more threshold), so the main value is unsure.", "CCSD(T) is unsure, since its triples move it by 0.65 eV for e⁻ + ScOCl → ScCl⁺ + O + 2 e⁻.", "The methods disagree on the spin of ScCl: the triplet is lower in PBE0-D3(BJ) and r²SCAN-D4, by up to 0.09 eV. The relaxed ScCl is taken as the singlet in every method.", "In ωB97M-V, ScCl is a mixture of spins (⟨S²⟩ is 0.41, against 0.00 for a pure singlet), and no energy is corrected for that."]}, "run_times": ["search over shapes, conformers and spins, with the learned potential OrbMol-v2, 2 runs (2 to 3 atoms): 10 to 11 s each on 4 vCPUs (AMD EPYC, Intel Xeon).", "ωB97X-D3(BJ) relaxations of a neutral species, with its vibrations, and its single points in four functionals and with spin–orbit coupling, and its ions at that structure, its Hartree–Fock orbitals and its dipole in small fields, in PySCF, 4 runs (1 to 3 atoms): 20 to 250 s each on 4 vCPUs (AMD EPYC).", "CCSD(T) in a quadruple-zeta basis, in PySCF, 3 runs (3 atoms): 78 to 345 s each on 8 vCPUs (AMD EPYC).", "search over the ions' shapes, conformers and spins, with the learned potential OrbMol-v2 (3 atoms): 19 s on 4 vCPUs (AMD EPYC).", "ωB97X-D3(BJ) relaxations of a cation, with its vibrations, and its single points in four functionals and with spin–orbit coupling, in PySCF, 4 runs (1 to 3 atoms): 7 to 211 s each on 4 vCPUs (AMD EPYC).", "ωB97X-D3(BJ) relaxations of an anion, with its vibrations, and its single points in four functionals and with spin–orbit coupling, in PySCF, 4 runs (1 to 3 atoms): 10 to 207 s each on 4 vCPUs (AMD EPYC).", "CCSD(T) in a quadruple-zeta basis, in PySCF, 10 runs (1 to 2 atoms): 5 to 129 s each on 4 vCPUs (AMD EPYC).", "ωB97X-D3(BJ) relaxations of a neutral species, with its vibrations, and its single points in four functionals and with spin–orbit coupling, in PySCF (2 atoms): 38 s on 4 vCPUs (Intel Xeon)."]}